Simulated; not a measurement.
{"series": "The B–Ta system (further candidates)", "what_changes": "the structure, and the share of Ta where the formulas differ", "about": "These values are gathered from the members' own records, and the series may have further members that aren't given here. A pair of members is compared in the methods that have both. The methods disagree on it if two put it in opposite orders, each by more than any stated margin, and it's otherwise too close to tell if one is within that margin. Signs are counted likewise. A percentage is null where the mean size is within the margin. Agreement between methods doesn't show that they're right.", "quantities": [{"quantity": "the mean ρλ at 295 K, in 1e-16 Ω m²", "methods_and_checks": ["Plane-wave PAW DFT, on perfect crystals, each at its functional's own 0 K lattice."], "members": [{"member": "TaB2 (space group P6/mmm)", "note": "In r²SCAN with spin–orbit coupling the program warned that its phonons hadn't converged with their meshes.", "r²SCAN": 5.75, "PBEsol": 5.74, "RPBE": 5.87, "r²SCAN with spin–orbit coupling": 5.95, "LAK": 5.69, "TASK": 5.76, "HSE06": 5.75}, {"member": "Ta3B4 (space group Immm)", "r²SCAN": 10.6, "PBEsol": 10.4, "RPBE": 10.7, "r²SCAN with spin–orbit coupling": 11.3, "LAK": 10.8, "TASK": 10.7, "HSE06": 10.8}, {"member": "TaB (space group Cmcm)", "r²SCAN": 14.5, "PBEsol": 14.2, "RPBE": 14.6, "r²SCAN with spin–orbit coupling": 16.8, "LAK": 14.7, "TASK": 14.7, "HSE06": 14.7}, {"member": "Ta3B2 (space group P4/mbm)", "note": "In HSE06 the program warned of a possible lower state, with a gap or unpaired spins, though true metals can get that warning too. A search of the primitive cell found none.", "r²SCAN": 15.1, "PBEsol": 14.5, "RPBE": 15.2, "r²SCAN with spin–orbit coupling": 15.5, "LAK": 15.4, "TASK": 15.5, "HSE06": 15.6}], "agreement": {"margin": 0.05, "all methods": {"on_each_member's_sign": {"agree": 4, "disagree": 0}, "on_each_pair's_order": {"agree": 5, "disagree": 1}}, "PBEsol against r²SCAN": {"on_each_member's_sign": {"agree": 4, "disagree": 0}, "on_each_pair's_order": {"agree": 6, "disagree": 0}, "mean_difference": -0.277, "mean_absolute_difference_as_percent_of_the_mean_size": 2.4, "mean_absolute_difference_in_changes_between_members_as_percent_of_their_mean_size": 5.9}, "RPBE against r²SCAN": {"on_each_member's_sign": {"agree": 4, "disagree": 0}, "on_each_pair's_order": {"agree": 6, "disagree": 0}, "mean_difference": 0.105, "mean_absolute_difference_as_percent_of_the_mean_size": 0.9, "mean_absolute_difference_in_changes_between_members_as_percent_of_their_mean_size": 0.2}, "r²SCAN with spin–orbit coupling against r²SCAN": {"on_each_member's_sign": {"agree": 4, "disagree": 0}, "on_each_pair's_order": {"agree": 5, "disagree": 1}, "mean_difference": 0.9, "mean_absolute_difference_as_percent_of_the_mean_size": 7.8, "mean_absolute_difference_in_changes_between_members_as_percent_of_their_mean_size": 20.7}, "LAK against r²SCAN": {"on_each_member's_sign": {"agree": 4, "disagree": 0}, "on_each_pair's_order": {"agree": 6, "disagree": 0}, "mean_difference": 0.16, "mean_absolute_difference_as_percent_of_the_mean_size": 1.7, "mean_absolute_difference_in_changes_between_members_as_percent_of_their_mean_size": 3.4}, "TASK against r²SCAN": {"on_each_member's_sign": {"agree": 4, "disagree": 0}, "on_each_pair's_order": {"agree": 6, "disagree": 0}, "mean_difference": 0.177, "mean_absolute_difference_as_percent_of_the_mean_size": 1.5, "mean_absolute_difference_in_changes_between_members_as_percent_of_their_mean_size": 4.0}, "HSE06 against r²SCAN": {"on_each_member's_sign": {"agree": 4, "disagree": 0}, "on_each_pair's_order": {"agree": 6, "disagree": 0}, "mean_difference": 0.225, "mean_absolute_difference_as_percent_of_the_mean_size": 2.0, "mean_absolute_difference_in_changes_between_members_as_percent_of_their_mean_size": 4.7}}}, {"quantity": "the bulk's mean phonon-limited resistivity at 295 K, in µΩ cm", "methods_and_checks": ["Plane-wave PAW DFT, on perfect crystals, each at its functional's own 0 K lattice. The linearised Boltzmann equation was solved with harmonic phonons and their couplings from density-functional perturbation theory. It leaves out thermal expansion, anharmonicity, defects, and scattering by other electrons or by spins. A mean resistivity is that of the mean conductivity. A mean free path is the Fermi surface's ρλ over the resistivity, unless it's weighted by the current. This method missed its lab check. At room temperature the main method differed from the measured phonon-limited resistivities of 10 compounds by a factor of 1.6 on average (7 too low). Studies of one compound can differ by 70%. It differed from 16 less certain values, most of which include defects' resistance, by a factor of 1.9 on average (15 too low)."], "members": [{"member": "TaB2 (space group P6/mmm)", "note": "In r²SCAN with spin–orbit coupling the program warned that its phonons hadn't converged with their meshes.", "r²SCAN": 11.5, "PBEsol": 9.24, "RPBE": 11.8, "r²SCAN with spin–orbit coupling": 12.7}, {"member": "Ta3B4 (space group Immm)", "note": "There's no value in r²SCAN with spin–orbit coupling. It passed its time limit.", "r²SCAN": 9.39, "PBEsol": 8.82, "RPBE": 10.2}, {"member": "TaB (space group Cmcm)", "r²SCAN": 8.81, "PBEsol": 8.32, "RPBE": 9.47, "r²SCAN with spin–orbit coupling": 10.8}, {"member": "Ta3B2 (space group P4/mbm)", "r²SCAN": 8.98, "PBEsol": 8.41, "RPBE": 9.76, "r²SCAN with spin–orbit coupling": 9.57}], "agreement": {"margin": 0.05, "all methods": {"on_each_member's_sign": {"agree": 4, "disagree": 0}, "on_each_pair's_order": {"agree": 5, "disagree": 1}}, "PBEsol against r²SCAN": {"on_each_member's_sign": {"agree": 4, "disagree": 0}, "on_each_pair's_order": {"agree": 6, "disagree": 0}, "mean_difference": -0.973, "mean_absolute_difference_as_percent_of_the_mean_size": 10.1, "mean_absolute_difference_in_changes_between_members_as_percent_of_their_mean_size": 62.6}, "RPBE against r²SCAN": {"on_each_member's_sign": {"agree": 4, "disagree": 0}, "on_each_pair's_order": {"agree": 6, "disagree": 0}, "mean_difference": 0.637, "mean_absolute_difference_as_percent_of_the_mean_size": 6.6, "mean_absolute_difference_in_changes_between_members_as_percent_of_their_mean_size": 19.5}, "r²SCAN with spin–orbit coupling against r²SCAN": {"on_each_member's_sign": {"agree": 3, "disagree": 0}, "on_each_pair's_order": {"agree": 2, "disagree": 1}, "mean_difference": 1.26, "mean_absolute_difference_as_percent_of_the_mean_size": 12.9, "mean_absolute_difference_in_changes_between_members_as_percent_of_their_mean_size": 52.0}}}, {"quantity": "the mean resistivity of a 10 nm square line with diffuse walls at 295 K, in µΩ cm", "methods_and_checks": ["Plane-wave PAW DFT, on perfect crystals, each at its functional's own 0 K lattice. Each film or square line is a flawless single crystal at 295 K, with the bulk's bands, and with walls that are assumed to scatter every electron diffusely. Grain boundaries, liners, surface states and confinement are left out, so the narrowest widths only show that model's limit. It's solved in the relaxation-time approximation, in which each state takes the transport time of the nearest patch of the Fermi surface in the bulk's full Boltzmann solution for scattering by phonons. A mean is over 192 evenly spread orientations, as for long grains in series. This model passed its lab check on elemental metals' films. With diffuse faces the main method differed from 16 measured rises in resistivity of thin single-crystal films, of 6 elemental metals and nearly all from one laboratory, by 39% on average (12 too low), where our limit for passing is 50%, and gave about half of the one magnet's. It differed from 12 less certain values by a factor of 1.5 on average. An earlier study of this model missed a stricter limit on more films. Lines are unchecked. No compound has a firm check."], "members": [{"member": "TaB2 (space group P6/mmm)", "note": "In r²SCAN with spin–orbit coupling the program warned that its phonons hadn't converged with their meshes.", "r²SCAN": 17.1, "PBEsol": 14.8, "RPBE": 17.4, "r²SCAN with spin–orbit coupling": 18.6}, {"member": "Ta3B4 (space group Immm)", "note": "There's no value in r²SCAN with spin–orbit coupling. It passed its time limit.", "r²SCAN": 20.1, "PBEsol": 19.2, "RPBE": 20.9}, {"member": "TaB (space group Cmcm)", "r²SCAN": 24.0, "PBEsol": 23.1, "RPBE": 24.8, "r²SCAN with spin–orbit coupling": 28.5}, {"member": "Ta3B2 (space group P4/mbm)", "r²SCAN": 25.3, "PBEsol": 23.9, "RPBE": 26.2, "r²SCAN with spin–orbit coupling": 26.6}], "agreement": {"margin": 0.2, "all methods": {"on_each_member's_sign": {"agree": 4, "disagree": 0}, "on_each_pair's_order": {"agree": 5, "disagree": 1}}, "PBEsol against r²SCAN": {"on_each_member's_sign": {"agree": 4, "disagree": 0}, "on_each_pair's_order": {"agree": 6, "disagree": 0}, "mean_difference": -1.38, "mean_absolute_difference_as_percent_of_the_mean_size": 6.4, "mean_absolute_difference_in_changes_between_members_as_percent_of_their_mean_size": 16.5}, "RPBE against r²SCAN": {"on_each_member's_sign": {"agree": 4, "disagree": 0}, "on_each_pair's_order": {"agree": 6, "disagree": 0}, "mean_difference": 0.7, "mean_absolute_difference_as_percent_of_the_mean_size": 3.2, "mean_absolute_difference_in_changes_between_members_as_percent_of_their_mean_size": 6.3}, "r²SCAN with spin–orbit coupling against r²SCAN": {"on_each_member's_sign": {"agree": 3, "disagree": 0}, "on_each_pair's_order": {"agree": 2, "disagree": 1}, "mean_difference": 2.43, "mean_absolute_difference_as_percent_of_the_mean_size": 11.0, "mean_absolute_difference_in_changes_between_members_as_percent_of_their_mean_size": 39.0}}}]}